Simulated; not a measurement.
{"formula": "Y2Ga5Al", "space_group": "I4/mmm", "property": "Bader charges", "method": {"name": "r²SCAN, with Bader's analysis of the density", "program": "our DFT code", "known_error": "In our tests on over 100 crystals, our DFT code's and VASP's mean charges of an element differed by 0.01 e in the median, and by about 0.3 e at most, in perchlorates, where our DFT code's match a calculation with all the electrons."}, "notes": ["Sites are numbered by element in the order of the structure's list, and are given only where an element's atoms differ by 0.05 e or more.", "A Bader charge is not an oxidation state: in a salt it's usually smaller, and in an alloy it also counts how the atoms share the space.", "Our own script averages the atoms' charges, and gives any maximum of the density on a bond between two like atoms of a non-metal or metalloid to those atoms.", "Electrons between the atoms, as in an electride, count as an atom's unless the density has a maximum there."], "values": {"mean_charges_e": {"Y": 1.44, "Ga": -0.58, "Al": 0.0}, "charges_of_unlike_sites_e": {"Ga1": -0.46, "Ga2": -0.61}, "mean_basin_volumes_Å3": {"Y": 15.2, "Ga": 20.8, "Al": 18.4}}, "structure": {"cell": {"a": 6.036, "c": 8.398}, "sites": [["Y", "4c", 0, 0.5, 0], ["Ga", "2a", 0, 0, 0], ["Ga", "8f", 0.25, 0.25, 0.25], ["Al", "2b", 0, 0, 0.5]], "relaxed_in": "r²SCAN", "starting_structure": "a calculated one from the Alexandria database"}, "ground_state": {"method": "r²SCAN", "program": "our DFT code", "energy_above_hull_meV_per_atom": 71, "magnetic_order": "none"}, "run_times": {"this_property": ["Our DFT code, r²SCAN single point with Bader charges (8 atoms, 600 k-points): 15 s on 4 vCPUs (AMD EPYC)."]}}